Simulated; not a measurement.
{"title": "A matched pair for the selective deposition of Ru: Ru(chd)(CO)₃, with butanal as the inhibitor, on TiN(100) and on SiO₂", "precursor": "Ru(chd)(CO)₃ [tricarbonyl(1,3-cyclohexadiene)ruthenium]", "inhibitor": "butanal", "co-reactant": "H₂ [hydrogen]", "series": ["Selective deposition: each precursor, after butanal, on two surfaces. The first is bare TiN(100), and the second is amorphous SiO₂ with 4.1 OH per nm²", "Selective deposition: Ru(chd)(CO)₃ [tricarbonyl(1,3-cyclohexadiene)ruthenium], after each inhibitor, on two surfaces. The first is bare TiN(100), and the second is amorphous SiO₂ with 4.1 OH per nm²"], "method": "Plane-wave PAW DFT, on periodic slabs. Learned potentials quenched any glass and proposed the poses and paths, and r²SCAN+rVV10 refined the lowest, so it gives the structures, bond lengths and charges. The other functionals' energies are single points on those structures, with hybrids only where the slab has a gap. A lower pose or path may exist, and only a few sorts of first reaction were searched. On a layer those were up to three sorts at what is left of the surface, and one attack on the inhibitor.", "known_errors": "Such calculations failed our test of whether they predict a measured selectivity. A kinetic rule, which we fixed beforehand, turned their energies into a call of growth on one surface, on the other, or with no selectivity. It was right for 22 of 50 published cases (44%), where always saying “no selectivity” is right for 25. Of the 25 selective cases it got 6 and had 3 backwards, and it called 9 of the other 25 selective. Where all the functionals agreed it was right for 19 of 38. On 24 further cases it got 11, as does that same guess. This tests the slabs, the energies and that rule together, and says nothing of any one energy's accuracy. The simpler comparisons of rates that are given here weren't tested themselves, and neither they nor the methods' agreement should be read as a forecast of whether or where a film grows. Each surface is one small, ideal patch, which is taken to stay as it is. A rate is that of the most reactive site that was found, however scarce, so a face with few such sites can seem as reactive as one with many. Steps, grain boundaries, dirt, later reactions, the precursor's decomposition in the gas and the growth of nuclei are left out, so a ratio of first steps' rates isn't a film's selectivity. This method's transition states missed our check against measurements: r²SCAN+rVV10 put 18 of 19, mostly of small molecules on silicon and metals, lower against the gas than experiments do, and was off by 0.38 eV on average (76% of their mean size, or 3.7 decades in a rate at 250 °C), and rev-vdW-DF2 by 0.30 eV (59%). A second check judged r²SCAN+rVV10's mean errors by pass marks that we fixed beforehand. Its measurements are mostly of small molecules, and its desorptions mostly of weakly bound ones, near 200 K. The 55 free-energy barriers to desorption from metals were 22% off, mostly too high, which passes, but is no better than guessing one value for all (rev-vdW-DF2 was 30% off, mostly too low, and misses). Without Au and Ag r²SCAN+rVV10's error is 32%, which would miss. The 31 on bare oxides and graphite were 18% off, which passes (rev-vdW-DF2 was 29% off, and misses). The 20 prefactors of desorption were 1.5 decades off, mostly too high, which only just passes, but is no better than guessing one value for all. The 16 free-energy barriers to a first reaction on metals were 26% off, mostly too low, which misses (rev-vdW-DF2 was 26% off, mostly too low, and misses). The 14 free-energy barriers to a layer's decomposition on metals were 51% off, mostly too high, which misses, and is no better than guessing one value for all (rev-vdW-DF2 was 50% off, and misses). The worst was four times too high, in a perfect layer that left its fragments no free site, and 3 more layers gave no value. The 10 chances that a precursor reacts at a collision were 4.2 decades off, too high in 8, which misses, and is no better than guessing one value for all (rev-vdW-DF2 was 4.0 decades off, too high in 8, and misses). About half of those references are our estimates from the dose that saturates a face, whereas the calculation is for its best site. The 12 chances that H₂ or CH₄ reacts at a collision with a metal were 1.6 decades off, too high in 12, which passes (rev-vdW-DF2 was 1.0 decades off, too high in 10, and passes). The 43 full layers' densities were 27% off, which misses. On metals the outcome was right for 42 of 43 molecules that react on heating, and 18 of 27 that leave whole, which misses. Another 5 of its slowest cases hadn't ended. No rate was checked for a precursor of Mo, Ru or Hf, on a native oxide, or for any precursor on a layer. The SiO₂ slab isn't in its lowest form. The values here count from the slab as it was prepared, unless they say otherwise.", "definitions": "Energies are electronic ones, in eV, with no zero-point term. A binding energy, a top and a reaction energy count from the surface and the molecule apart, and are negative where they lie lower. A reaction's top is its highest saddle, or what stands in for one, and its products may lie higher still. Its barrier is that top above the whole molecule's bound state, as it's given. No barrier was searched between that state and the gas or a path's start, so the desorption barrier is taken as the binding's size. A reaction's values are those of the site where its path was followed, and its product may lie lower at another. A table of the fastest reaction's rates takes each method's own fastest at each temperature. But on a layer each reaction's way in from the gas was followed too, and gives the top where it's the harder step. A layer's loss counts from the intact layer, with any co-reactant apart. It's that of one of the better-held molecules, so a weaker one may go sooner, and the last ones later. A method that has no value for it is given r²SCAN+rVV10's in the fates. Those and the uptakes are a freshly dosed layer's, before any co-reactant. A star marks what is bound to the surface, and ·H a molecule or ligand that has taken up a hydrogen.", "rates": {"about": "Rates are by transition-state theory, from each named method's energies on r²SCAN+rVV10's structures, with a value for each temperature. The spread is the range of the methods' logarithms. rev-vdW-DF2 and optB88-vdW are close kin, so their agreement shows little. Gases are ideal, with their translation, rigid rotation, symmetry number and spin. Calculated vibrations are r²SCAN+rVV10's harmonic ones, of the whole molecule and of the surface's light atoms that it engages. A small imaginary one counts as real, and any under 50 cm⁻¹ is raised to that. Estimated vibrations come from a rule of ours, which turns a gas's rigid motions into soft vibrations and is fitted to calculated ones, so their prefactors are only typical ones. On 919 calculated states, most of them outside that fit, it misses the free energy's thermal part by 12% on average (about 13-fold in a rate at 280 °C), and by far more with bulky ligands, so it's shifted to match a like calculated state where there is one. For a bulky precursor that is bonded or reacting on an insulator's layer, that shift instead comes from fits of ours to how tightly its structure is held, made on about 4,000 calculated states. With each face left out in turn, they miss those states' thermal part by 5% on average (about threefold in a rate at 250 °C). They're less sure in the most crowded states, and at a top that is no saddle. On a conductor's layer the same fits are used, and are less sure, since they were made on insulators. They're corrected there by half of their mean miss on the clean face, for that precursor or else for others. Every site is taken to cover 0.2 nm², to match the calculated one, to ignore its neighbours and to trap each molecule that strikes it while it's empty. Desorption follows from that by detailed balance. “At once” marks a constant over kT/h, about 10¹³ s⁻¹, where this theory fails and no spread is given. A reaction's rate is how fast an unreacted site is converted for good, if that were its only reaction. A product can fall back until its by-product leaves, or until a further step uses it up, which is assumed to take a second. Only the time that a site spends unreacted is counted, so a rate can exceed that step's. A layer's group that leaves as a molecule counts as lost only once it's in the gas. An H atom that splits off an arriving molecule on a metal is assumed not to return. The rate includes the wait for a molecule, so it can't exceed the collisions, and methods that all reach that limit may still differ on the barrier. Tunnelling, other conformers and a weakly bound molecule's free gliding are left out, so the spread isn't the whole error. These are single steps on an ideal face, and not rates of growth.", "celsius": [150, 250, 350], "pressures_Pa": {"precursor": 10, "inhibitor": 100, "co-reactant": 100}}, "surfaces": {"TiN(100)": {"is": "bare TiN(100)", "work_function_eV": {"r²SCAN+rVV10": 2.79}}, "SiO₂": {"is": "amorphous SiO₂ with 4.1 OH per nm²", "note": "This is one patch of 1.5 nm² of one glass, whose sites differ from each other and from other patches'. It has strained small rings, and hollows about 5 Å deep.", "slab's_band_edges_from_the_vacuum_eV": {"r²SCAN+rVV10": {"highest_filled": -8.15, "lowest_empty": -1.93}, "HSE06-D3(BJ)": {"highest_filled": -9.09, "lowest_empty": -1.75}}}}, "precursor_on_the_clean_surfaces": {"SiO₂": {"cell": "1.45 nm², 101 atoms before the gas, 1×1 k-points and 540 eV", "whole_molecule": {"held_by": "2 hydrogen bonds between its O and the face's H", "shortest_distances_Å": {"its O to the face's H": 1.79}, "bader_charge_of_the_bound_molecule_e": 0.03, "binding_energy_eV": {"r²SCAN+rVV10": -0.96, "rev-vdW-DF2": -0.81, "optB88-vdW": -1.17, "HSE06-D3(BJ)": -1.04, "ωB97M-V": -0.96, "spread": "0.36 eV (37%)"}, "vibrations": "calculated", "desorption": {"log10_prefactor_per_second_at_250_C": 19.0, "log10_rate_constant_per_second": {"r²SCAN+rVV10": [8.9, 10.8, 12.1], "rev-vdW-DF2": [10.7, 12.3, "at once"], "optB88-vdW": [6.4, 8.8, 10.4], "HSE06-D3(BJ)": [7.9, 10.1, 11.5], "ωB97M-V": [8.9, 10.8, 12.1], "spread": [4.3, 3.5, null]}}}, "fastest_reaction_by_r²SCAN+rVV10_at_250_C": {"equation": "Ru(chd)(CO)₃ → Ru(chd)(CO)₂* + CO", "doubts": ["Some of these results are doubtful; see the notes after them."], "sort": "loss of its CO to the gas", "lengths_at_its_top_Å": {"Ru–C, parting": 3.04, "Ru–O, forming": 2.7}, "reaction_energy_with_the_by_product_in_the_gas_eV": {"r²SCAN+rVV10": 0.91, "rev-vdW-DF2": 0.96, "optB88-vdW": 0.65, "HSE06-D3(BJ)": 0.76, "ωB97M-V": 0.55, "spread": "0.41 eV (45%)"}, "the_same_with_the_product_settled_to_a_lower_form_which_the_rates_do_not_use_eV": {"r²SCAN+rVV10": 0.72, "rev-vdW-DF2": 0.78, "optB88-vdW": 0.41, "HSE06-D3(BJ)": 0.58, "ωB97M-V": 0.39, "spread": "0.39 eV (54%)"}, "desorption_barrier_of_the_by_product_eV": {"r²SCAN+rVV10": 0.13, "rev-vdW-DF2": 0.11, "optB88-vdW": 0.16, "HSE06-D3(BJ)": 0.14, "ωB97M-V": 0.12, "spread": "0.05 eV (38%)"}, "vibrations": "calculated and estimated", "log10_prefactor_per_second_at_250_C": 14.9, "notes_on_the_results": {"doubts": ["Another proposed path, which might be lower, came to nothing in DFT."]}}, "other_reactions": [{"equation": "O–H* + Ru(chd)(CO)₃ → O–Ru(CO)₃(chd·H)*", "doubts": ["Its top is the highest structure on the lowest way through all that DFT's search calculated, and may be no true saddle."], "r²SCAN+rVV10": {"reaction_energy_eV": -0.69}, "notes_on_the_results": {"doubts": ["At 250 °C its product mostly falls back."]}}]}}, "inhibitor_on_the_clean_surfaces": {"TiN(100)": {"cell": "1.16 nm², 104 atoms before the gas, 3×3 k-points and 540 eV", "whole_molecule": {"held_by": "1 bond between its O and the face's Ti and 1 bond between its C and the face's Ti", "shortest_distances_Å": {"its O to the face's Ti": 1.83, "its C to the face's Ti": 2.26}, "its_most_stretched_bond": "C–O, by 19%", "bader_charge_of_the_bound_molecule_e": -1.01, "binding_energy_eV": {"r²SCAN+rVV10": -1.59, "rev-vdW-DF2": -1.19, "optB88-vdW": -1.39, "spread": "0.40 eV (25%)"}, "vibrations": "calculated", "desorption": {"log10_prefactor_per_second_at_250_C": 18.6, "log10_rate_constant_per_second": {"r²SCAN+rVV10": [0.4, 3.9, 6.2], "rev-vdW-DF2": [5.1, 7.7, 9.4], "optB88-vdW": [2.8, 5.8, 7.9], "spread": [4.7, 3.8, 3.2]}}}, "fastest_reaction_by_r²SCAN+rVV10_at_250_C": {"equation": "butanal → C₄H₇O* + H*, by C–H scission, on the face's metal atoms", "doubts": ["Some of these results are doubtful; see the notes after them."], "sort": "scission of one of its C–H bonds on the face's metal atoms", "lengths_at_its_top_Å": {"C–H, parting": 1.64}, "bader_charge_of_the_gas's_atoms_at_its_end_e": -1.18, "vibrations": "calculated", "log10_prefactor_per_second_at_250_C": 13.5, "notes_on_the_results": {"doubts": ["By r²SCAN+rVV10 at 250 °C its H could return within a second, so its rate holds only if that H is carried off."]}}, "other_reactions": [{"equation": "butanal → C₄H₈O*, with new covalent bonds", "notes_on_the_results": {"doubts": ["At 250 °C its product mostly falls back."]}}, {"equation": "butanal → C₄H₇O* + H*, by C–H scission, with the H going to the face's N", "notes_on_the_results": {"doubts": ["At 250 °C its product mostly falls back."]}}]}, "SiO₂": {"cell": "1.45 nm², 101 atoms before the gas, 1×1 k-points and 540 eV", "whole_molecule": {"held_by": "2 hydrogen bonds between its O and the face's H", "shortest_distances_Å": {"its O to the face's H": 1.8}, "bader_charge_of_the_bound_molecule_e": 0.05, "binding_energy_eV": {"r²SCAN+rVV10": -1.19, "rev-vdW-DF2": -1.14, "optB88-vdW": -1.36, "HSE06-D3(BJ)": -1.23, "ωB97M-V": -1.19, "spread": "0.22 eV (18%)"}, "vibrations": "calculated", "desorption": {"log10_prefactor_per_second_at_250_C": 18.0, "log10_rate_constant_per_second": {"r²SCAN+rVV10": [5.1, 7.6, 9.2], "rev-vdW-DF2": [5.7, 8.1, 9.6], "optB88-vdW": [3.0, 5.9, 7.8], "HSE06-D3(BJ)": [4.6, 7.2, 8.9], "ωB97M-V": [5.1, 7.6, 9.2], "spread": [2.7, 2.2, 1.8]}}}, "fastest_reaction_by_r²SCAN+rVV10_at_250_C": {"equation": "O–H* + butanal → O–(butanal·H)*", "doubts": ["Some of these results are doubtful; see the notes after them."], "sort": "addition of the face's O–H across its C=O bond", "lengths_at_its_top_Å": {"O–H, parting": 1.63, "H–O, forming": 1.02, "C–O, forming": 2.07}, "bader_charge_of_the_gas's_atoms_at_its_end_e": -0.03, "vibrations": "calculated", "log10_prefactor_per_second_at_250_C": 12.4, "notes_on_the_results": {"doubts": ["By r²SCAN+rVV10 at 250 °C its product mostly falls back, so its rate rests on the assumed further step, and would be higher if that is quicker."]}}, "other_reactions": [{"equation": "butanal → C₄H₈O*, with new covalent bonds"}]}}, "inhibitor_layers": {"TiN(100)": {"form": "a layer of C₄H₇O from butanal, held by O–Ti bonds (butanal → C₄H₇O* + ½ H₂)", "molecules_in_the_cell": 10, "molecules_per_nm2": 5.6, "height_Å": 6.5, "bonds_to_the_face": {"O–Ti": {"for_each_molecule": 1.0, "mean_Å": 1.87}, "C–Ti": {"for_each_molecule": 0.2, "mean_Å": 2.59}}, "share_of_the_face_hidden_from_above": 0.99, "widest_opening_from_above_Å": 0.6, "widest_opening_with_one_missing_Å": 0.5, "energy_of_adding_the_first_eV": {"r²SCAN+rVV10": -1.5, "rev-vdW-DF2": -1.24, "optB88-vdW": -1.39, "spread": "0.26 eV (17%)"}, "loss_by_H₂": {"equation": "C₄H₇O* + H₂ → butanal + H*", "doubts": ["Some of these results are doubtful; see the notes after them."], "note": "In r²SCAN+rVV10 its top is crossed far faster than this, and the rate is set by the escape of what leaves.", "reaction_energy_with_the_by_product_adsorbed_eV": {"r²SCAN+rVV10": 0.52, "rev-vdW-DF2": 0.58, "optB88-vdW": 0.53, "spread": "0.06 eV (12%)"}, "reaction_energy_with_the_by_product_in_the_gas_eV": {"r²SCAN+rVV10": 1.76, "rev-vdW-DF2": 1.54, "optB88-vdW": 1.75, "spread": "0.22 eV (12%)"}, "vibrations": "calculated", "log10_rate_per_molecule_per_second": {"r²SCAN+rVV10": [-11.5, -7.4, -4.7], "rev-vdW-DF2": [-8.9, -5.3, -3.1], "optB88-vdW": [-11.4, -7.3, -4.7], "spread": [2.6, 2.1, 1.6]}, "notes_on_the_results": {"doubts": ["The layer is crowded, in that its weakest molecule gains 0.4 eV less than a lone one in r²SCAN+rVV10. Any one molecule's loss can relieve that, so a fast loss may only thin the layer."]}}}, "SiO₂": {"no_layer": "No layer was built, since by r²SCAN+rVV10 the whole molecule leaves within a second even at 100 °C, and no reaction that was found would leave a lasting product within an hour at 1 kPa and up to 400 °C."}}, "precursor_on_a_full_layer": {"TiN(100)": {"cell": "1.78 nm², with 280 atoms in the slab and its layer, 2×2 k-points and a cutoff of 540 eV", "not_searched": ["The clean face's reaction Ru(chd)(CO)₃ → C₉H₇O₃Ru* + H*, by C–H scission, with the H going to the face's N wasn't searched here.", "The clean face's reaction Ru(chd)(CO)₃ → RuC₉H₈O₃*, with new covalent bonds wasn't searched here.", "The products of scission of one of its C–H bonds on the face's metal atoms didn't keep their bonds as DFT relaxed them."], "whole_molecule": {"held_by": "no bond or hydrogen bond, going by distances", "shortest_distances_Å": {"its O to an inhibitor's H": 2.55}, "height_of_its_Ru_above_the_undisturbed_layer's_highest_heavy_atom_Å": 1.3, "bader_charge_of_the_bound_molecule_e": -0.02, "binding_energy_eV": {"r²SCAN+rVV10": -0.65, "rev-vdW-DF2": -0.55, "optB88-vdW": -0.84, "spread": "0.29 eV (45%)"}, "vibrations": "estimated", "desorption": {"log10_prefactor_per_second_at_250_C": 18.1, "log10_rate_constant_per_second": {"r²SCAN+rVV10": [11.7, 12.9, "at once"], "rev-vdW-DF2": [12.8, "at once", "at once"], "optB88-vdW": [9.4, 11.1, 12.2], "spread": [3.4, null, null]}}}}}, "precursor_on_a_layer_with_one_molecule_missing": {"TiN(100)": {"cell": "1.78 nm², with 268 atoms in the slab and its layer, 2×2 k-points and a cutoff of 540 eV", "not_searched": ["The clean face's reaction Ru(chd)(CO)₃ → C₉H₇O₃Ru* + H*, by C–H scission, with the H going to the face's N wasn't searched here.", "The clean face's reaction Ru(chd)(CO)₃ → RuC₉H₈O₃*, with new covalent bonds wasn't searched here."], "whole_molecule": {"held_by": "no bond or hydrogen bond, going by distances", "shortest_distances_Å": {"its C to an inhibitor's H": 2.49}, "height_of_its_Ru_above_the_undisturbed_layer's_highest_heavy_atom_Å": 1.8, "bader_charge_of_the_bound_molecule_e": 0.0, "binding_energy_eV": {"r²SCAN+rVV10": -0.63, "rev-vdW-DF2": -0.46, "optB88-vdW": -0.76, "spread": "0.30 eV (48%)"}, "vibrations": "estimated", "desorption": {"log10_rate_constant_per_second": {"r²SCAN+rVV10": [11.8, "at once", "at once"], "rev-vdW-DF2": ["at once", "at once", "at once"], "optB88-vdW": [10.3, 11.8, 12.8]}}}, "fastest_reaction_by_r²SCAN+rVV10_at_250_C": {"equation": "Ru(chd)(CO)₃ → C₉H₇O₃Ru* + H*, by C–H scission, on the face's metal atoms", "doubts": ["Some of these results are doubtful; see the notes after them."], "sort": "scission of one of its C–H bonds on the face's metal atoms", "lengths_at_its_top_Å": {"C–H, parting": 2.33}, "reaction_energy_eV": {"r²SCAN+rVV10": 1.32, "rev-vdW-DF2": 1.69, "optB88-vdW": 1.2, "spread": "0.49 eV (37%)"}, "vibrations": "estimated", "log10_prefactor_per_second_at_250_C": 12.4, "notes_on_the_results": {"doubts": ["By r²SCAN+rVV10 at 250 °C its H could return within a second, so its rate holds only if that H is carried off.", "Its product has a RuC₉H₇O₃ with no bond to the face or the layer. Whether that would stay wasn't calculated.", "The single point of the reaction's top lies 0.10 eV below the run that made its structure, so the two are probably in different electronic states."]}}, "other_reactions": [{"equation": "Ru(chd)(CO)₃ → Ru(chd)(CO)₂* + CO*", "r²SCAN+rVV10": {"reaction_energy_eV": 0.67}, "notes_on_the_results": {"doubts": ["At 250 °C its product mostly falls back."]}}, {"equation": "[C₄H₇O]* + Ru(chd)(CO)₃ → [C₄H₇O]Ru(chd)(CO)₂* + CO, where the inhibitor's group is in square brackets", "r²SCAN+rVV10": {"reaction_energy_with_the_by_product_in_the_gas_eV": 1.03}}]}}, "comparison": {"about": "These are calculated steps on ideal slabs, and no forecast of whether or where a film grows, even where the methods agree. A rule that we built on such steps called 22 of 50 published cases of selective deposition rightly (44%), where always saying “no selectivity” gets 25. What follows comes from the same states as the rates above. The precursor's uptake is how often an empty site gains it for at least a second. Where the bound molecule stays that long, every collision is assumed to count, less any that a calculated saddle before that state turns back. Otherwise it's the collisions times the chance of its likeliest reaction that leaves its central atom there. It has a range where a product can fall back or carry that atom off, or where the whole molecule, if it ignored its neighbours, would fill most sites but leaves within a second, as the further step that uses that state up takes a second or no time. Where r²SCAN+rVV10 has a by-product leave within that second, its calculated exit is the further step, and gives no range. By our own criterion the inhibitor stays where a lone molecule takes the layer's form within 100 s at 100 Pa, and then can't return to the gas within a second. A form that loses an H to a metal, or an acidic one to a bare metallic nitride's N or a metal's adsorbed O (whose hop to the metal is assumed), stays instead unless it's over 0.2 eV uphill in free energy, with that H adsorbed or gone as H₂ at 0.1 Pa, and always where we lack the H's energy. The layer is then taken to be complete, unless heat removes one of its molecules, or takes one over the top of a scission on a metal (other than a β hydrogen's), within a second, which may only thin it, and the precursor then has no rate. Nor has it where a form that wouldn't last crosses such a top, or loses one of two fragments other than H, sooner than it returns to the gas. Otherwise, where no form stays the surface is taken to be clean, though a few molecules may still break there, and where only another form does, whose layer wasn't calculated, the precursor has no rate. A layer is full by our own cut-off on what a further molecule gains, and a missing molecule's site is as it was before the inhibitor came. Further bonds, cross-links and reactions of a molecule's leftover ligands are left out, and only a few sorts of loss were searched. A form that has given off a by-product is assumed not to return, though on a hydroxylated oxide it might, by taking a neighbouring OH's proton.", "the_inhibitor's_fate": {"TiN(100)": {"note": "These leave out its decomposition, which has no calculated rate.", "r²SCAN+rVV10": ["stays unless it decomposes", "stays unless it decomposes", "stays unless it decomposes"], "rev-vdW-DF2": ["stays unless it decomposes", "stays unless it decomposes", "stays unless it decomposes"], "optB88-vdW": ["stays unless it decomposes", "stays unless it decomposes", "stays unless it decomposes"]}, "SiO₂": {"r²SCAN+rVV10": ["reacts too slowly to stay", "reacts too slowly to stay", "reacts too slowly to stay"], "rev-vdW-DF2": ["reacts too slowly to stay", "reacts too slowly to stay", "reacts too slowly to stay"], "optB88-vdW": ["reacts too slowly to stay", "reacts too slowly to stay", "reacts too slowly to stay"], "HSE06-D3(BJ)": ["reacts too slowly to stay", "reacts too slowly to stay", "reacts too slowly to stay"], "ωB97M-V": ["reacts too slowly to stay", "reacts too slowly to stay", "reacts too slowly to stay"]}}, "log10_of_the_precursor's_uptake_on_TiN(100)_over_that_on_SiO₂": {"without the inhibitor": {"r²SCAN+rVV10": ["3.9 to 11.7", "3.2 to 13.5", "2.7 to 11.9"], "rev-vdW-DF2": ["-1.4 to 12.9", "-1.1 to 12.1", "-1.0 to 9.7"], "optB88-vdW": ["-1.4 to 10.0", "-1.1 to 10.5", "-1.0 to 8.7"], "spread": [5.3, 4.3, 3.7]}}, "at_250_C": {"the inhibitor": "By r²SCAN+rVV10, on TiN(100) the inhibitor stays unless it decomposes, and on SiO₂ it reacts too slowly to stay. On TiN(100) the layer's form lasts only if the H that it loses is carried off. On TiN(100) no rate is given for the layer's loss by heat.", "without the inhibitor": "By r²SCAN+rVV10, on TiN(100) the precursor is taken up by reacting (Ru(chd)(CO)₃ → C₉H₇O₃Ru* + H*, by C–H scission, on the face's metal atoms), at about 10^2 s⁻¹, or at about 10^4 s⁻¹ if the product of another path (Ru(chd)(CO)₃ → Ru(chd)(CO)₂* + CO*), which can fall back, is used up at once. On TiN(100) part of that reaction's way has no calculated top, so the rate may be too high. On TiN(100) that holds only if the H that it loses doesn't return. On SiO₂ the precursor is taken up by reacting (Ru(chd)(CO)₃ → Ru(chd)(CO)₂* + CO), at about 10^-9 s⁻¹, or at very roughly 10^-1 s⁻¹ if the product of another path (O–H* + Ru(chd)(CO)₃ → O–Ru(CO)₃(chd·H)*), which can fall back, is used up at once. On SiO₂ that reaction may have an easier way than the one that is given, so the rate may be too low. Its calculated uptake is at least tenfold faster on TiN(100) by r²SCAN+rVV10, but left undecided between the two by rev-vdW-DF2 and optB88-vdW."}}}